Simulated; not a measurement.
{"formula": "Bi2Te2S", "space_group": "R-3m", "property": "lattice thermal conductivity", "of": {"temperature_K": 600}, "method": {"name": "the phonons' Boltzmann equation with three-phonon, four-phonon and isotope scattering, and wave-like tunnelling between branches, on forces from r²SCAN+rVV10", "program": "The DFT code, phono3py 4.13 and FourPhonon 1.3, with our own scripts for the force constants", "known_error": "In our test of r²SCAN+rVV10 near 300 K on 14 crystals of layers or chains, and none of molecules, it was typically a factor of 1.4 from the measured value, and mostly too high."}, "notes": ["The conductivity is a mean over directions, for the perfect lattice as it is at 0 K, whether or not that survives to this temperature.", "The force constants were fitted to the forces in 114 randomly displaced supercells, with Born charges found by perturbation theory with r²SCAN.", "The strongest bonds set the cubic forces' share, which says little of a loosely held atom.", "The carriers' medians are weighted by the heat that each mode carries, and that of the free path needn't be the product of the other two. These medians follow whichever modes still carry the heat, so more scattering can raise them.", "Branches are counted from the lowest at each wavevector.", "The phonons' mesh has 2,601 wavevectors, and a listed mode's share of the heat is that of all its equivalent wavevectors together. The modes nearest Γ also stand for the longer waves that the mesh misses, so their shares, and those of the lowest frequencies, depend on the mesh. The four-phonon rates are sampled at random, so the lifetime and share of a mode that is scattered mostly that way can be far off.", "Tunnelling between branches is in the conductivity, and is left out of the shares of the heat and of the medians. Tunnelling isn't calculated again for any figure in grains, with one isotope or without four-phonon scattering.", "The grains' walls are taken to scatter every phonon.", "Wavevectors q are in the reciprocal axes of the conventional cell.", "The vibrations are calculated without spin–orbit coupling, which can shift them with such heavy atoms.", "The remaining notes are on the crystal's structure and ground state.", "The ground state's two gaps alone don't show whether spin–orbit coupling has inverted the bands.", "Without spin–orbit coupling, the gap in r²SCAN+rVV10 of a compound of Pb, Bi or Po can be far wider than the real one, as it is in PbTe and Bi₂Te₃.", "With spin–orbit coupling a gap in r²SCAN+rVV10 is usually too narrow, unless the bands are inverted, so it needn't be nearer the real one than the gap without."], "caution": "Some of these results are doubtful; see the notes after them.", "values": {"conductivity_W_per_m_K": 1.0, "conductivity_by_axis_W_per_m_K": {"a": 1.3, "b": 1.3, "c": null}, "isotopically_pure_conductivity_W_per_m_K": 1.0, "conductivity_in_100_nm_grains_W_per_m_K": 0.81, "lattice_thermal_diffusivity_mm2_per_s": 0.79, "isochoric_heat_capacity_MJ_per_m3_K": 1.29, "heat_carriers": {"median_free_path_nm": 18, "median_speed_km_per_s": 1.4, "median_lifetime_ps": 13, "percent_of_heat_capacity_that_carries_half_the_heat": 1.1}, "frequency_below_which_heat_is_carried_cm-1": {"50%": 28, "90%": 105}, "percent_of_heat_by_frequency_cm-1": {"0 to 20": 39, "20 to 40": 30, "40 to 60": 13, "60 to 80": 3, "80 to 100": 3, "100 to 120": 5, "120 to 140": 3, "over 140": 3}, "percent_of_heat_by_branch": {"1": 25, "2": 22, "3": 28, "4": 5, "5": 5, "6": 2, "7 to 15": 14}, "modes_that_carry_the_most_heat": [{"branch": 3, "at": "q = (1/17, 0, 0)", "equivalent_wavevectors": 6, "frequency_cm-1": 17, "speed_km_per_s": 3.1, "lifetime_ps": 28, "percent_of_heat": 3.9}, {"branch": 3, "at": "q = (1/17, 0, 1/3)", "equivalent_wavevectors": 6, "frequency_cm-1": 17, "speed_km_per_s": 2.9, "lifetime_ps": 37, "percent_of_heat": 3.4}, {"branch": 1, "at": "q = (1/17, 0, 0)", "equivalent_wavevectors": 6, "frequency_cm-1": 8, "speed_km_per_s": 1.5, "lifetime_ps": 71, "percent_of_heat": 2.4}, {"branch": 1, "at": "q = (0, 1/17, 1/3)", "equivalent_wavevectors": 6, "frequency_cm-1": 9, "speed_km_per_s": 1.3, "lifetime_ps": 110, "percent_of_heat": 2.3}, {"branch": 2, "at": "q = (1/17, 0, 0)", "equivalent_wavevectors": 6, "frequency_cm-1": 10, "speed_km_per_s": 1.9, "lifetime_ps": 40, "percent_of_heat": 2.0}, {"branch": 2, "at": "q = (0, 1/17, 1/3)", "equivalent_wavevectors": 6, "frequency_cm-1": 10, "speed_km_per_s": 1.6, "lifetime_ps": 66, "percent_of_heat": 2.0}, {"branch": 3, "at": "q = (0, 1/17, 1/3)", "equivalent_wavevectors": 6, "frequency_cm-1": 19, "speed_km_per_s": 3.0, "lifetime_ps": 19, "percent_of_heat": 1.9}, {"branch": 3, "at": "q = (1/17, 1/17, 1/3)", "equivalent_wavevectors": 12, "frequency_cm-1": 28, "speed_km_per_s": 2.5, "lifetime_ps": 15, "percent_of_heat": 1.7}], "heat_capacity_weighted_anharmonic_linewidth_percent_of_frequency": 7.1, "that_linewidth_without_four_phonon_scattering_percent": 4.4, "cubic_forces_at_classical_thermal_displacements_percent_of_harmonic": 26, "four_phonon_percent_of_heat_carrying_phonons_scattering": 19, "tunnelling_percent_of_conductivity": 15}, "structure": {"cell": {"a": 4.256, "c": 30.54}, "sites": [["Bi", "6c", 0, 0, 0.3901], ["Te", "6c", 0, 0, 0.2185], ["S", "3a", 0, 0, 0]], "relaxed_in": "r²SCAN+rVV10", "starting_structure": "a measured one from the Crystallography Open Database"}, "ground_state": {"method": "r²SCAN+rVV10", "program": "dft", "energy_above_hull_meV_per_atom": 0, "magnetic_order": "none"}, "notes_on_the_results": {"notes": ["The lowest value by direction isn't settled, since much of it is tunnelling between modes, which this method overestimates across weakly bound layers or chains. So only the highest counts as a value.", "The conductivity would be 24% higher without four-phonon scattering, and 2% lower in the relaxation-time approximation.", "Our own correction for the longest sound waves, which phono3py's mesh samples poorly, gives 8% of the conductivity.", "At 600 K its phonons are strongly damped. Heat then also shifts their frequencies, which is left out, and can change the value by a third or more.", "A separate calculation of its harmonic spectrum, by frozen waves, found no imaginary mode at its own wavevectors.", "The remaining notes are on the crystal's structure and ground state.", "Learned potentials relaxed some other structures of this formula and put them higher, and DFT didn't calculate them, so one may still be lower."]}, "run_times": {"this_property": ["Drawing of randomly displaced supercells: 1 s on 4 vCPUs (AMD EPYC).", "r²SCAN+rVV10 single point, 72 runs: from 13 s (25 atoms, 12 k-points) to 50 s (30 atoms, 12 k-points) on 16 vCPUs (AMD EPYC), summing to 31 min.", "r²SCAN+rVV10 single point, 46 runs: from 31 s (20 atoms, 2×2×2 k-mesh) to 2.4 min (25 atoms, 8 k-points) on 4 vCPUs, summing to 45 min.", "r²SCAN DFPT permittivity and Born charges with their ground state (5 atoms, 338 k-points, 3,136-point k-mesh for the field's response in a reduced basis): 10 min on 16 vCPUs (AMD EPYC).", "phono3py and FourPhonon, phonon Boltzmann transport with three-phonon scattering and randomly sampled four-phonon processes, after a fit of force constants to given forces (5 atoms, 2,601 three-phonon q-points): 3.9 min on 16 vCPUs (AMD EPYC).", "Together these used 15 vCPU-hours."]}}